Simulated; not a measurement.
{"formula": "Rb3Ac2BiS6", "space_group": "C2/m", "property": "point defect", "of": {"defect": "Ac vacancy"}, "method": {"name": "r²SCAN+rVV10 supercell at one k-point, searched from several starting structures in PBEsol, corrected for its size, and set against HSE06's band edges", "program": "VASP 6.6.1, with our DFT code for the band edges and the permittivity, and pydefect 0.10.1 for the correction", "known_error": "This sort of defect wasn't checked systematically, but donors' levels deeper than 0.1 eV were 0.4 eV from measured ones on average, and anion vacancies' 0.6 eV; formation energies were 0.5 eV off for Schottky and Frenkel pairs, nearly all in halides, and a like calculation of neutral oxygen vacancies was 0.8 eV off."}, "notes": ["Charges from +3 to −3 were calculated, in a supercell of 48 atoms whose images lie 11.8 Å apart. There, at one mean-value k-point, away from Γ, VASP relaxed 47 defect structures with PBEsol, and then, with r²SCAN+rVV10, the best at each charge that the defect held. A relaxation stops, often at its first step in the second functional, once it is predicted to gain under 4 meV more in the first or 8 meV in the second, and that gain is counted. One that runs out of steps may have up to 50 meV left. The size correction (after Kumagai and Oba) uses a static permittivity of 9 to 22 by axis.", "At a charge of −1 or above, the vacancy's holes can bond the anions around it in many ways. So further starting structures brought those anions together, or moved one towards the empty site. The most promising new structures, if any, were also relaxed in r²SCAN+rVV10, and count where it finds them clearly lower. A still lower one isn't ruled out.", "The remaining notes are on the crystal's structure and ground state.", "Without spin–orbit coupling, the gap in r²SCAN+rVV10 of a compound of Pb, Bi or Po can be far wider than the real one, as it is in PbTe and Bi₂Te₃.", "With spin–orbit coupling a gap in r²SCAN+rVV10 is usually too narrow, so it needn't be nearer the real one than the gap without."], "values": {"host_band_gap_eV": 3.76, "stable_charges": [3, 1, -3], "further_charges_may_be_stable": true, "transition_levels": [{"charges": "+3/+1", "above_valence_band_eV": 0.83, "below_conduction_band_eV": 2.93}, {"charges": "+1/-3", "above_valence_band_eV": 1.28, "below_conduction_band_eV": 2.48}], "formation_energy_with_fermi_level_at_valence_band_top_eV": {"+3": -0.22, "+2": 0.87, "+1": 1.43, "-1": 4.18, "-3": 6.54}, "formation_energy_with_fermi_level_in_mid_gap_eV": 0.9, "growth_for_these_energies": {"favours_the_defect": "most", "chemical_potentials_from_elements_at_0_K_eV": {"Ac": -6.19}, "in_equilibrium_with": ["solid RbAcS₂ (structure by analogy)", "solid AcS₂ (structure by analogy)", "solid Rb₂S₃ from the Materials Project"]}, "opposite_growth": {"chemical_potentials_from_elements_at_0_K_eV": {"Ac": -5.0}, "in_equilibrium_with": ["elemental Bi", "solid RbAcS₂ (structure by analogy)", "solid RbBiS₂ from the Materials Project"], "adds_to_formation_energy_eV": 1.19}}, "structure": {"cell": {"a": 7.508, "b": 13.004, "c": 8.04, "beta": 108.14}, "sites": [["Rb", "2a", 0, 0, 0], ["Rb", "4g", 0, 0.3337, 0], ["Bi", "2d", 0, 0.5, 0.5], ["Ac", "4h", 0, 0.1667, 0.5], ["S", "4i", 0.2467, 0, 0.7055], ["S", "8j", 0.2295, 0.3391, 0.7059]], "relaxed_in": "r²SCAN+rVV10", "starting_structure": "a calculated one from the Alexandria database"}, "ground_state": {"method": "r²SCAN+rVV10", "program": "our DFT code", "energy_above_hull_meV_per_atom": 3, "magnetic_order": "none"}, "notes_on_the_results": {"notes": ["Aligned by the mean electrostatic potential, HSE06's valence-band top lies 0.28 eV below r²SCAN+rVV10's, and its conduction-band bottom 0.22 eV above r²SCAN+rVV10's, whose gap is 3.26 eV with the supercell's settings. These values leave out spin–orbit coupling, which narrows the ground state's gap by 0.53 eV. Unless it is said below, a deep level stays put while those edges move, so its depth changes by that edge's shift.", "The level (+3/+1) takes more than one electron at once (negative U), and there the charge +2 lies 0.26 eV higher. The level (+1/−3) is where those two charges cross, but the charge 0 may be stable between them, since its hole might trap itself in so polar a crystal, and no distortion that would trap it was calculated. The charge of +1 may not be stable at all, since the state at a charge of 0 may lie lower.", "At a charge of −3, its 6 nearest S (at first 2.99 Å away) move about 0.15 Å outwards. At a charge of +1, one S atom nearby moves 2.4 Å towards the site, and then has 2 S at 2.10 Å. At a charge of +3, one S atom nearby moves 3.4 Å, into the empty site, and then has 3 S at 2.08 Å.", "At a charge of −1 it or the atoms near it can rearrange, but the best such structure that was found misses being stable by 0.20 eV where it comes nearest: one S atom nearby moves 1.0 Å towards the site, and then has 1 S at 2.11 Å, while one other S atom moves 0.9 Å towards the site.", "These energies put the crystal 3 meV per atom above its competing phases of other formulas, which is within the functional's error, so it is taken as level with them, which narrows the chemical potentials' range or fixes them.", "The following capture's numbers are only for information, and aren't settled, since one of its two states is never stable. At a charge of −2 the defect can capture an electron from the conduction-band bottom, which frees 2.56 eV. The atoms then move, by 5.0 amu^½ Å in mass-weighted distance, and give 0.74 eV to phonons, so the emission peaks at 1.83 eV. Of that relaxation, 0.31 eV is the correction for the cell's size, mostly for the ions' polarisation beyond it. The motion and its forces are only those within the cell. By the forces that set off that motion, the phonons' mean energy is 19 meV, and so the Huang–Rhys factor is 40. That makes the band 0.28 eV wide at half its height in the cold, and 0.47 eV at 300 K. The two states' parabolas cross 1.1 eV up, which is the classical barrier to capture without light. Any error in HSE06's gap passes into these energies. This capture is at the level (−2/−3), 1.19 eV above the valence-band top and 2.56 eV below the conduction-band bottom. That isn't among the levels above, since the state at a charge of −2 misses being stable by 0.08 eV where it comes nearest. In that state the hole traps itself. 78% of its orbital is on one S. The S's bond to Bi, of 2.70 Å, lengthens by 0.33 Å, its bond to Ac, of 2.92 Å, lengthens by 0.13 Å, and its 3 bonds to Rb, of 3.26 to 3.42 Å, lengthen by between 0.01 and 0.05 Å.", "These further numbers aren't settled. A state at a charge of 0 isn't counted, since this method can't put a further, loosely held hole on the same footing as the trapped first one. If it is counted, then by r²SCAN+rVV10's own states, at +3, +2, +1, 0, −1, −2 and −3, without the trapped one, the metastable (0/−1) lies 1.15 eV above the valence-band top, and (+1/−3) lies 1.28 eV above the valence-band top.", "With the Fermi level at the conduction-band bottom, Rb on Ac's site and a distant vacancy of Rb together cost 0.6 eV less, so there this vacancy may turn into such a pair. With the Fermi level at the conduction-band bottom, Bi on Ac's site and a distant vacancy of Bi together cost 2.5 eV less, so there this vacancy may turn into such a pair.", "With the Fermi level at the valence-band top, the formation energy is 5.34 eV at a charge of −2. By these runs that charge is never stable.", "With the Fermi level less than 0.07 eV above the valence-band top, or less than 1.58 eV below the conduction-band bottom, its energy is below zero, so it would form until it had pushed the Fermi level back.", "The size correction reaches 1.6 eV, so the energy at a charge of −3 is less sure. At a charge of +3 it has in effect become S on Ac's site beside a vacancy of S. No barrier to that change was calculated, so a plain vacancy may persist, with other levels. Only the nearest neighbours are listed, so longer bonds may be left out. In such a compound of Bi, HSE06's gap may be too wide as well as too narrow, and the levels' depths err with it. The edges' error also passes into the formation energies of charged states, and of those with a shallow or localised carrier."]}, "run_times": {"this_property": ["Our DFT code, r²SCAN single point, 2 runs (12 atoms): 9 s (3×3×3 k-mesh) and 23 s (5×5×5 k-mesh) on 4 vCPUs (AMD EPYC).", "Our DFT code, r²SCAN single point with band energies, 3 runs (12 atoms, 3×3×3 k-mesh): from 13 s (bands at 75 k-points) to 14 s (bands at 78 k-points) on 16 vCPUs (AMD EPYC), summing to 40 s.", "Our DFT code, r²SCAN single point with band energies (12 atoms, 63 k-points, bands at 4 k-points): 28 s on 4 vCPUs (AMD EPYC).", "Our DFT code, HSE06 single point with band energies (12 atoms, 18 k-points, bands at 6 k-points): 3.9 min on 16 vCPUs (AMD EPYC).", "Our DFT code, r²SCAN DFPT Γ-point phonons, permittivity and Born charges with their ground state (12 atoms, 3×3×3 k-mesh, 4×4×4 k-mesh for the field's response in a reduced basis, 384-point k-mesh for the sum of the electric susceptibility): 3.8 min on 16 vCPUs (AMD EPYC).", "pydefect, finite-size charge corrections, 55 runs: 2 to 4 s each on 4 vCPUs (AMD EPYC), summing to 2.2 min.", "Its runs, timed or not, include those on the perfect crystal, and any on an element, but not those behind its hull of competing phases."]}}